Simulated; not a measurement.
{"formula": "Mg2Ru2Ge", "space_group": "P4/mbm", "property": "Bader charges", "method": {"name": "r²SCAN, with Bader's analysis of the density", "program": "our DFT code", "known_error": "In our tests on over 100 crystals, our DFT code's and VASP's mean charges of an element differed by 0.01 e in the median, and by about 0.3 e at most, in perchlorates, where our DFT code's match a calculation with all the electrons."}, "notes": ["A Bader charge is not an oxidation state: in a salt it's usually smaller, and in an alloy it also counts how the atoms share the space.", "Our own script averages the atoms' charges, and gives any maximum of the density on a bond between two like atoms of a non-metal or metalloid to those atoms.", "Electrons between the atoms, as in an electride, count as an atom's unless the density has a maximum there."], "caution": "The crystal's structure or ground state is in some doubt; see the notes after the results.", "values": {"mean_charges_e": {"Mg": 1.57, "Ru": -1.44, "Ge": -0.26}, "mean_basin_volumes_Å3": {"Mg": 6.1, "Ru": 25.7, "Ge": 19.5}}, "structure": {"cell": {"a": 6.235, "c": 4.278}, "sites": [["Mg", "4g", 0.1654, 0.6654, 0], ["Ru", "4h", 0.3595, 0.8595, 0.5], ["Ge", "2b", 0, 0, 0.5]], "relaxed_in": "r²SCAN", "starting_structure": "a calculated one from the Open Quantum Materials Database"}, "ground_state": {"method": "r²SCAN", "program": "our DFT code", "energy_above_hull_meV_per_atom": 27, "magnetic_order": "ferromagnetic", "kind_of_order_is_decided_in_this_method": false}, "notes_on_the_results": {"notes": ["The remaining notes are on the crystal's structure and ground state.", "The magnetic order is undecided, since the lowest states are too close to rank with confidence. DFT often gives a metal weak moments that the real one lacks, so this one's may not be real."]}, "run_times": {"this_property": ["Our DFT code, r²SCAN single point with Bader charges (10 atoms, 512 k-points, spin-polarised): 90 s on 4 vCPUs (AMD EPYC)."]}}